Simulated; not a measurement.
{"title": "The resistivity that dilute Rh adds to RuAl", "method": "Plane-wave PAW DFT in our DFT code, at 570 eV with a Fermi–Dirac smearing of 0.1 eV. In a small cell of 64 sites, r²SCAN relaxed each defect from one or more shaken starts with no symmetry, and the lowest end was searched for lower electronic and magnetic states in each functional but LAK, which is run without spin, and only where r²SCAN finds no moment. A moment that gains under 0.01 eV is dropped. That form, and up to two within 0.2 eV of it, were then relaxed with their symmetry held in a large cell of 216 sites at the crystal's own lattice, which chose between them. The resistivity is that of a lone defect in the infinite metal, to all orders in the large cell's self-consistent potential (on 4×4×4 k-points), and is averaged over its equivalent sites and orientations. One at.% is one defect for each 100 of the crystal's atoms. PBEsol, RPBE and LAK take the same structure, scaled to their own volume of the crystal. It's the cold, dilute limit, with no phonons, clusters or Kondo effect, and with no spin–orbit coupling unless that is named.", "our tests": "In our r²SCAN tests on about ten symmetric defects in six good metals, a denser mesh or a smearing of 0.04 eV changed the resistivity by at most 2%, and a cell of half the size by at most 4% (or 5% for one very weak scatterer). On 28 impurities' places, about twice as many fresh starts of the same kinds found nothing lower by more than about 0.01 eV, but other kinds of start often did. The functionals' spread is no bound on the error. Where H, B, C, N, O, F, P, S, Cl or Ar stands for a host atom, it was also searched from farther off that site. That found a lower form or pair at about one site in five, as their records say. Other guests had that search only in a few roomy hosts. About 600 of the searched sites also had a wider search in VASP, which led to a still lower form or pair at about 4% of them, so some of the rest probably have one too.", "lab check": "This method passed its lab check on elemental metals. The main method differed from the measured residual resistivities of 67 solutes and vacancies, in 12 elemental metals, by 30% on average, where our limit for passing is 35%. The 6 vacancies were off by a factor of 1.6 on average (5 too high), and the 12 solutes in cobalt by a factor of 1.6 on average (11 too low). The worst was a magnetic solute, too low by a factor of 4.9 in r²SCAN, but within a quarter in three other functionals. The main method differed from 6 less certain values, among them Ru's only two, by a factor of 2.3 on average. We found no measurement for Rh, Ir or a compound.", "host": {"formula": "RuAl", "structure": "CsCl type", "space group": "Pm-3m (221)", "a, b and c in r²SCAN, Å": [2.984, 2.984, 2.984]}, "defects": [{"defect": "Rh on the Ru site", "the added resistivity in the dilute limit, in µΩ·cm per at.%, as a mean over directions": {"r²SCAN": 0.689, "PBEsol": 0.668, "RPBE": 0.714, "LAK": 0.731}, "the methods' range, as % of their mean": 9, "that resistivity from the small cell, in r²SCAN": {"relaxed": 0.671, "with the host's atoms left on their sites": 0.696}, "the relaxed defect, in r²SCAN": {"nearest atoms' distances from it, Å (and those of their sites in the perfect crystal)": ["8 Al at 2.59 (2.58)", "6 Ru at 2.98 (2.98)"], "largest move of a host atom, Å": 0.01, "swelling of the crystal at a fixed number of sites, Å³, from the stress": -0.3, "Bader charge, e": -2.01, "host atoms' median Bader charges, e": {"Ru": -2.12, "Al": 2.12}}, "search": {"starts": 1}}, {"defect": "Rh on the Al site", "the added resistivity in the dilute limit, in µΩ·cm per at.%, as a mean over directions": {"r²SCAN": 7.09, "PBEsol": 7.17, "RPBE": 7.21, "LAK": 7.06}, "the methods' range, as % of their mean": 2, "that resistivity from the small cell, in r²SCAN": {"relaxed": 6.98, "with the host's atoms left on their sites": 6.89}, "the relaxed defect, in r²SCAN": {"nearest atoms' distances from it, Å (and those of their sites in the perfect crystal)": ["8 Ru at 2.61 (2.58)", "6 Al at 2.97 (2.98)"], "largest move of a host atom, Å": 0.03, "swelling of the crystal at a fixed number of sites, Å³, from the stress": 2.0, "Bader charge, e": -0.27, "host atoms' median Bader charges, e": {"Ru": -2.11, "Al": 2.12}}, "search": {"starts": 1}, "doubts": ["Some of these results are doubtful; see the notes after them."], "notes_on_the_results": {"doubts": ["In r²SCAN it lies 1.4 eV above two separate defects, Rh on the Ru site and Ru on the Al site, so it's probably only metastable against parting into those."]}}], "where it sits": {"about": "Each place's energy over the lowest one's, in eV, with any host atom that it replaces returned to the crystal. Vibrations are left out, and this doesn't say how much dissolves. The energies depend on the host's chemical potentials, and are given at the two outer bounds, where one of its own point defects costs nothing. A compound that forms a second phase first can stop an eV or more short of either. A functional is left out if those defects lack it, or if in it they would form by themselves. A place that is lowest at both bounds is lowest at any composition, and otherwise these don't settle it.", "at the bound that is rich in Ru": {"on the Ru site": {"r²SCAN": 0.0, "PBEsol": 0.0, "RPBE": 0.0}, "on the Al site": {"r²SCAN": 1.41, "PBEsol": 1.0, "RPBE": 1.04}}, "at the bound that is rich in Al": {"on the Ru site": {"r²SCAN": 0.0, "PBEsol": 0.0, "RPBE": 0.0}, "on the Al site": {"r²SCAN": 3.31, "PBEsol": 3.27, "RPBE": 3.12}}, "halfway between those": {"on the Ru site": {"r²SCAN": 0.0, "PBEsol": 0.0, "RPBE": 0.0}, "on the Al site": {"r²SCAN": 2.36, "PBEsol": 2.14, "RPBE": 2.08}}}, "series": ["The resistivity of Rh in place of an atom in conductors for wiring", "The resistivity of foreign atoms on the Ru site of RuAl", "The resistivity of foreign atoms on the Al site of RuAl"], "structures, in r²SCAN": {"crystal": {"primitive vectors, Å": [[2.9836, 0.0, 0.0], [0.0, 2.9836, 0.0], [0.0, 0.0, 2.9836]], "atoms, Å": ["Ru 0 0 0", "Al 1.4918 1.4918 1.4918"], "supercell, in primitive vectors": [[3, 3, 3], [-3, 3, -3], [-3, -3, 3]]}, "Rh on the Ru site": {"place in the crystal, Å": [0.0, 0.0, 0.0], "nearest atoms, from there": ["Rh 0 0 0", "Al 1.496 -1.496 -1.496", "Al -1.496 1.496 1.496", "Al 1.496 1.496 1.496", "Al 1.496 1.496 -1.496", "Al 1.496 -1.496 1.496", "Al -1.496 -1.496 -1.496", "Al -1.496 -1.496 1.496", "Al -1.496 1.496 -1.496", "Ru 2.979 0 0", "Ru -2.979 0 0", "Ru 0 0 2.979", "Ru 0 0 -2.979", "Ru 0 2.979 0", "Ru 0 -2.979 0", "Ru 0 2.983 -2.983", "Ru 0 -2.983 2.983", "Ru 0 -2.983 -2.983", "Ru 2.983 2.983 0", "Ru 2.983 -2.983 0", "Ru 2.983 0 2.983", "Ru 2.983 0 -2.983", "Ru -2.983 0 2.983", "Ru -2.983 2.983 0", "Ru 0 2.983 2.983", "Ru -2.983 -2.983 0", "Ru -2.983 0 -2.983"]}, "Rh on the Al site": {"place in the crystal, Å": [1.492, 1.492, 1.492], "nearest atoms, from there": ["Rh 0 0 0", "Ru 1.504 -1.504 -1.504", "Ru 1.504 1.504 -1.504", "Ru 1.504 -1.504 1.504", "Ru -1.504 -1.504 -1.504", "Ru -1.504 -1.504 1.504", "Ru -1.504 1.504 -1.504", "Ru -1.504 1.504 1.504", "Ru 1.504 1.504 1.504", "Al 2.969 0 0", "Al -2.969 0 0", "Al 0 0 2.969", "Al 0 0 -2.969", "Al 0 2.969 0", "Al 0 -2.969 0", "Al 0 2.991 -2.991", "Al 0 -2.991 2.991", "Al 0 -2.991 -2.991", "Al 2.991 2.991 0", "Al 2.991 -2.991 0", "Al 2.991 0 2.991", "Al 2.991 0 -2.991", "Al -2.991 0 2.991", "Al -2.991 2.991 0", "Al 0 2.991 2.991", "Al -2.991 -2.991 0", "Al -2.991 0 -2.991"]}}, "run_times": ["r²SCAN relaxation of the perfect crystal in our DFT code (2 atoms): 7 s on 8 vCPUs (AMD EPYC).", "r²SCAN relaxations from several starts, without symmetry, in our DFT code, 2 runs (64 atoms): 391 to 1,374 s each on 16 vCPUs (AMD EPYC 9755, Intel Xeon 6975P-C).", "r²SCAN search for lower electronic states in our DFT code, 2 runs (64 atoms): 251 to 437 s each on 16 vCPUs (AMD EPYC, Intel Xeon Platinum 8488C).", "PBEsol stresses of the perfect crystal, for its volume, in our DFT code (2 atoms): 9 s on 8 vCPUs (AMD EPYC).", "PBEsol search for lower electronic states in our DFT code, 2 runs (64 atoms): 92 to 148 s each on 16 vCPUs (AMD EPYC, Intel Xeon).", "RPBE stresses of the perfect crystal, for its volume, in our DFT code (2 atoms): 11 s on 8 vCPUs (AMD EPYC).", "RPBE search for lower electronic states in our DFT code, 2 runs (64 atoms): 137 to 148 s each on 16 vCPUs (Intel Xeon, Intel Xeon 6975P-C).", "r²SCAN relaxation in our DFT code, 2 runs (216 atoms): 68 to 94 s each on 16 vCPUs (AMD EPYC, Intel Xeon 6975P-C).", "r²SCAN residual resistivity in our DFT code, 6 runs (64 to 216 atoms): 41 to 567 s each on 16 vCPUs (Intel Xeon, Intel Xeon 6975P-C).", "PBEsol residual resistivity in our DFT code, 2 runs (216 atoms): 145 to 348 s each on 16 vCPUs (AMD EPYC, Intel Xeon).", "RPBE residual resistivity in our DFT code, 2 runs (216 atoms): 206 to 299 s each on 16 vCPUs (AMD EPYC, Intel Xeon 6975P-C).", "LAK stresses of the perfect crystal, for its volume, in our DFT code (2 atoms): 10 s on 8 vCPUs (AMD EPYC).", "LAK residual resistivity in our DFT code, 2 runs (216 atoms): 196 to 541 s each on 16 vCPUs (AMD EPYC, Intel Xeon).", "r²SCAN single point on the perfect supercell in our DFT code, 2 runs (64 to 216 atoms): 7 to 30 s each on 16 vCPUs (AMD EPYC).", "PBEsol single point on the perfect supercell in our DFT code (216 atoms): 22 s on 16 vCPUs (AMD EPYC).", "RPBE single point on the perfect supercell in our DFT code (216 atoms): 27 s on 16 vCPUs (AMD EPYC).", "r²SCAN stresses of the perfect crystal, for its volume, in our DFT code (2 atoms): 10 s on 8 vCPUs (AMD EPYC)."]}